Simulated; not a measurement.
{"formula": "Sm3CuGeS7", "space_group": "P6_3", "property": "band gap under pressure", "method": {"name": "r²SCAN, from cells of slightly less and more volume with the shape and atoms relaxed, at 0 K", "program": "our DFT code", "known_error": "In our tests of r²SCAN on nine mostly stiff crystals without moments, the gap's dE/d ln V was on average 1.0 eV from the measured one and its dE/dP 7 meV per GPa, though a soft crystal's error per GPa can be many times that; none of those tests used our PAW files with 4f in the core."}, "notes": ["With 4f held in the core, the band edges are those of the other electrons, and the real crystal may have a 4f level between them.", "The remaining notes are on the crystal's structure and ground state.", "Sm is calculated as trivalent, with its 4f electrons held in the core, so their moment and levels are left out. Its PAW file is pslibrary's, regenerated with an added f projector that was set by agreement with VASP.", "Sm's empty 4f level may really lie below the conduction band, and narrow the gap.", "r²SCAN puts Cu's and Ag's filled d levels too high, so such a compound's gap is typically 0.6 to 1.1 eV too narrow, and can close."], "caution": "Some of these results are doubtful; see the notes after them.", "structure": {"cell": {"a": 10.057, "c": 5.826}, "sites": [["Sm", "6c", 0.1294, 0.3569, 0], ["Cu", "2a", 0, 0, 0.0389], ["Ge", "2b", "1/3", "2/3", 0.4167], ["S", "2b", "1/3", "2/3", 0.7912], ["S", "6c", 0.0933, 0.2539, 0.5257], ["S", "6c", 0.1026, 0.582, 0.2616]], "relaxed_in": "r²SCAN", "starting_structure": "a calculated one from the Materials Project"}, "values": {"gap_slope_with_pressure_meV_per_GPa": -22.1, "gap_slope_with_log_volume_eV": 1.56, "least_direct_gap_slope_with_log_volume_eV": 0.86, "hydrostatic_bulk_modulus_GPa": 70.3}, "ground_state": {"method": "r²SCAN", "program": "our DFT code", "energy_above_hull_meV_per_atom": 0, "band_gap_eV": 1.99, "magnetic_order_without_4f_moments": "none"}, "notes_on_the_results": {"notes": ["With 2% less and more volume (steps of 0.02 in ln V), and the shape and atoms relaxed, the pressure changes by +1.49 and −1.33 GPa, which is a bulk modulus of 70.3 GPa. Each 1% of volume changes a by 0.27% and c by 0.46%.", "The r²SCAN gap changes by −30 meV when squeezed and by +33 meV when stretched, so dE/d ln V is 1.56 eV and dE/dP is −22.1 meV per GPa.", "The least direct gap changes by −19 meV when squeezed and by +16 meV when stretched, so its dE/d ln V is 0.86 eV and its dE/dP is −12.3 meV per GPa.", "A slope of under 1 eV in the volume is within the method's error, so even its sign is unsure."]}, "run_times": {"this_property": ["Our DFT code, r²SCAN relaxation in a fixed cell, 7 runs (24 atoms, 112 k-points): from 15 s (1 step) to 41 s (5 steps) on 16 vCPUs (AMD EPYC), summing to 3.1 min.", "Our DFT code, r²SCAN single point with band energies, 3 runs (24 atoms, 36 k-points, bands at 35 k-points): 16 to 19 s each on 16 vCPUs (AMD EPYC), summing to 53 s.", "Together these used 63 vCPU-minutes."]}}